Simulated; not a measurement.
{"reaction": "NbF4(NiPr2) → NbF4 + NiPr2", "what": "Loss of NiPr2 from (diisopropylamido)tetrafluoroniobium as a radical, in the gas", "ligands": {"NiPr2": "diisopropylamido"}, "about": "Each species is calculated as one uncharged molecule in vacuum, in its lowest form found, whatever its form in a real solid, liquid or vapour. Molecules are chosen to fill series, and some have never been made.", "series": ["Loss of X from NbF4X as a radical, in the gas"], "method": {"program": "The DFT code, in Gaussian basis sets, with all electrons and scalar relativity (X2C).", "structures": "Shapes, conformers and spins were searched with the learned potential OrbMol-v2. The lowest few of each spin were then relaxed in PBE0-D3(BJ), which also gave the harmonic vibrations. That used x2c-TZVPPall on C and H, and the energies' basis on other atoms.", "energies": "Single points on those structures, each with a search for lower electronic states, in x2c-TZVPPall (quadruple zeta from K on) with added diffuse functions, and with no counterpoise correction. Open shells are unrestricted, and so is a singlet where that lowers it. Each species has the spin that is lowest in ωB97M-V, which is the main method. ωB97M(2) is a double hybrid. Its second-order term can fail badly for a partly filled d shell, above all in the first row.", "CCSD(T)": "On restricted Hartree–Fock orbitals, in x2c-TZVPPall, plus MP2's change on going to x2c-QZVPPall with added diffuse functions. Hf to Hg instead have cc-pwCVTZ-PP and cc-pwCVQZ-PP, with core potentials. The valence is correlated, with any shells just under it, and the rest is frozen. It isn't extrapolated to a complete basis.", "thermal_terms": "An ideal gas at 1 bar, of rigid rotors with PBE0-D3(BJ)'s unscaled harmonic vibrations. The entropy of modes under about 100 cm⁻¹ is damped by Grimme's formula. Only one conformer counts, so entropies and free energies of floppy molecules are rough. All the methods share these terms, and the spin–orbit shift.", "charges_and_bond_orders": "Intrinsic charges and spin populations come from the DFT code's own form of intrinsic atomic orbitals, and bond orders are Wiberg–Mayer indices in similar orbitals.", "spin_orbit_coupling": "Its shift is that of self-consistent two-component PBE0, in a triple-zeta basis with spin–orbit core potentials on heavy atoms. A light degenerate radical has its first-order lowering instead, and a free F, Cl or Br atom has its hydride's shift plus that lowering (an atom's from the DFT code's built-in PBE atom)."}, "check_against_measurements": "This reaction counts as unchecked, as the check had too few cases like it. On 30 measured transition metals' bond enthalpies (nearly all to F, Cl or methyl, and none of them to Zr or Hf), ωB97M-V is off by a mean of 18 kJ/mol (4.8%), and passes the marks that were set beforehand.", "check_of_the_search": "Of 139 random reactions that were searched again, with 2.5 times the effort and other random starts, 0 of 263 species and 2 of 32 saddles came out over 4 kJ/mol lower. The largest fall in a barrier was 41 kJ/mol (13%). The reaction enthalpies moved by a mean of 0.1 kJ/mol (0.04%). That leaves out 1 whose repeat hadn't ended.", "products_less_reactants": {"enthalpy_at_298_K_kJ_per_mol": {"ωB97M-V": 295.4, "PBE0-D3(BJ)": 292.3, "r²SCAN-D4": 299.5, "ωB97M(2)": 312.3, "CCSD(T)": 315.4}, "agreement": "The 5 values agree on its sign. They span 23 kJ/mol, or 8% of ωB97M-V's.", "its_parts_kJ_per_mol": {"ωB97M-V electronic energy": 306.7, "spin–orbit shift": -0.2, "PBE0-D3(BJ) zero-point energy": -12.6, "heating to 298 K": 1.4}, "PBE0-D3(BJ)_entropy_at_298_K_J_per_mol_K": 198, "ωB97M-V_Gibbs_energy_at_1_bar_kJ_per_mol": {"298 K": 236, "500 K": 195, "700 K": 154}, "D3(BJ)_dispersion's_part_of_PBE0's_value_kJ_per_mol": 24.6}, "the_broken_bond_in_PBE0-D3(BJ)": {"ligand": "NiPr2", "distances_Å": {"Nb–N": 1.905}, "bond_order": 1.2, "relaxed_force_constant_N_per_m": 416, "ligand's_intrinsic_charge_e": -0.06, "ligand's_Bader_charge_e": -0.27, "electronic_energy_to_part_the_unrelaxed_fragments_kJ_per_mol": 414, "their_relaxation_afterwards_kJ_per_mol": {"the rest": -90, "the ligand": -21}}, "ceilings_on_the_rate": {"method": "A rough ceiling, as no path was searched: the equilibrium constant, times the rate at which the two products would rejoin if every collision of hard spheres 5 Å across did so, and at most kT/h. A barrier to rejoining, a change of spin or the need to line up makes the real rate lower, perhaps by powers of ten. It's the forward rate alone, in the high-pressure limit, so a small molecule at a reactor's pressure can be far slower, and a surface far faster. The rates aren't checked against measurements, and an error of 10 kJ/mol changes one 8-fold at 300 °C. The methods share their entropies, whose error can be tenfold too, and isn't in the spread.", "200 °C": {"log10_of_the_rate_per_s": {"ωB97M-V": -12.4, "PBE0-D3(BJ)": -12.1, "r²SCAN-D4": -12.9, "ωB97M(2)": -14.3, "CCSD(T)": -14.7}, "spread_across_methods_in_powers_of_ten": 2.6, "in_ωB97M-V": {"set_by": "the products' parting", "ΔH_kJ_per_mol": 294, "log10_of_the_prefactor_of_exp(−ΔH/RT)_per_s": 20.0}}, "300 °C": {"log10_of_the_rate_per_s": {"ωB97M-V": -6.8, "PBE0-D3(BJ)": -6.5, "r²SCAN-D4": -7.1, "ωB97M(2)": -8.3, "CCSD(T)": -8.6}, "spread_across_methods_in_powers_of_ten": 2.1, "in_ωB97M-V": {"set_by": "the products' parting", "ΔH_kJ_per_mol": 292, "log10_of_the_prefactor_of_exp(−ΔH/RT)_per_s": 19.9}}, "400 °C": {"log10_of_the_rate_per_s": {"ωB97M-V": -2.8, "PBE0-D3(BJ)": -2.5, "r²SCAN-D4": -3.1, "ωB97M(2)": -4.1, "CCSD(T)": -4.3}, "spread_across_methods_in_powers_of_ten": 1.8, "in_ωB97M-V": {"set_by": "the products' parting", "ΔH_kJ_per_mol": 291, "log10_of_the_prefactor_of_exp(−ΔH/RT)_per_s": 19.8}}}, "species": [{"species": "NbF4(NiPr2)", "name": "(diisopropylamido)tetrafluoroniobium", "formula": "C6H14F4NNb", "spin": "singlet", "starts_relaxed": {"by the learned potential": 36, "by DFT, until clearly higher": 2}, "in_PBE0-D3(BJ)": {"bonds_to_the_centre": [{"ligand": "F", "count": 2, "distances_Å": {"Nb–F": 1.865}, "bond_order": 0.8, "relaxed_force_constant_N_per_m": 370, "ligand's_intrinsic_charge_e": -0.47}, {"ligand": "F", "count": 2, "distances_Å": {"Nb–F": 1.889}, "bond_order": 0.74, "relaxed_force_constant_N_per_m": 350, "ligand's_intrinsic_charge_e": -0.51}, {"ligand": "NiPr2", "count": 1, "distances_Å": {"Nb–N": 1.905}, "bond_order": 1.2, "relaxed_force_constant_N_per_m": 416, "ligand's_intrinsic_charge_e": -0.06}], "angles_degrees": {"F–Nb–F": [85, 87, 88, 137, 162], "F–Nb–N": [99, 110, 113]}, "centre's_charge_e": {"intrinsic": 2.0, "Bader": 2.94}, "dipole_moment_D": 5.24, "highest_filled_level_eV": -7.81, "orbital_gap_eV": 5.57, "zero_point_energy_kJ_per_mol": 536.7, "entropy_at_298_K_J_per_mol_K": 529, "strongest_harmonic_infrared_bands_[cm⁻¹,km/mol]": [[657, 278], [687, 386], [973, 54], [1202, 78], [3058, 48]], "atoms_Å": "Nb 0.000 0.000 0.000; F 1.209 1.324 -0.513; F -1.164 0.714 -1.305; F 1.431 -0.910 0.823; F -0.501 -1.686 -0.615; C -0.845 2.757 2.687; C -1.371 1.946 1.514; C -2.881 2.042 1.357; N -0.937 0.535 1.570; C -1.290 -0.255 2.759; C -1.868 -1.604 2.366; C -0.098 -0.411 3.693; H -1.127 3.803 2.561; H 0.242 2.699 2.748; H -1.267 2.412 3.633; H -0.927 2.373 0.606; H -3.177 3.087 1.248; H -3.209 1.498 0.472; H -3.399 1.640 2.230; H -2.072 0.307 3.278; H -1.124 -2.223 1.859; H -2.190 -2.143 3.257; H -2.726 -1.487 1.702; H 0.296 0.556 4.003; H 0.703 -0.964 3.201; H -0.398 -0.962 4.586"}}, {"species": "NbF4", "name": "niobium tetrafluoride", "formula": "F4Nb", "spin": "doublet", "⟨S²⟩_in_ωB97M-V": 0.751, "starts_relaxed": {"by the learned potential": 16, "by DFT, until clearly higher": 6}, "in_PBE0-D3(BJ)": {"bonds_to_the_centre": [{"ligand": "F", "count": 4, "distances_Å": {"Nb–F": 1.856}, "bond_order": 0.85, "relaxed_force_constant_N_per_m": 442, "ligand's_intrinsic_charge_e": -0.47}], "angles_degrees": {"F–Nb–F": [100, 130]}, "centre's_charge_e": {"intrinsic": 1.89, "Bader": 2.62}, "centre's_intrinsic_spin_population": 0.93, "dipole_moment_D": 0.0, "highest_filled_level_eV": -6.53, "orbital_gap_eV": 3.97, "zero_point_energy_kJ_per_mol": 21.6, "entropy_at_298_K_J_per_mol_K": 336, "strongest_harmonic_infrared_bands_[cm⁻¹,km/mol]": [[164, 59], [657, 118], [711, 485]], "atoms_Å": "Nb 0.000 0.000 0.000; F 0.040 1.350 -1.274; F -0.853 -0.076 1.647; F 1.773 0.017 0.551; F -0.960 -1.292 -0.924"}}, {"species": "NiPr2", "name": "diisopropylaminyl radical", "formula": "C6H14N", "smiles": "CC(C)[N]C(C)C", "spin": "doublet", "⟨S²⟩_in_ωB97M-V": 0.754}], "run_times": ["search over shapes, conformers and spins, with the learned potential OrbMol-v2, 3 runs (5 to 26 atoms): 16 to 345 s each on 4 vCPUs (AMD EPYC).", "PBE0-D3(BJ) relaxations and vibrations, in the DFT code (26 atoms): 539 s on 16 vCPUs (AMD EPYC).", "single points in four functionals, with PBE0's charges and bond orders, in the DFT code (26 atoms): 192 s on 16 vCPUs (AMD EPYC).", "PBE0-D3(BJ) relaxations and vibrations, in the DFT code (5 atoms): 573 s on 4 vCPUs (AMD EPYC).", "single points in four functionals, with PBE0's charges and bond orders, in the DFT code (5 atoms): 49 s on 4 vCPUs (AMD EPYC).", "PBE0-D3(BJ) relaxations and vibrations, in the DFT code (21 atoms): 71 s on 8 vCPUs (AMD EPYC).", "single points in four functionals, with PBE0's charges and bond orders, in the DFT code (21 atoms): 65 s on 8 vCPUs (AMD EPYC).", "PBE0 single points without and with spin–orbit coupling, in the DFT code, 2 runs (21 to 26 atoms): 48 to 93 s each on 8 vCPUs (AMD EPYC, Intel Xeon).", "CCSD(T) in a triple-zeta basis, and MP2 in a quadruple-zeta one, in the DFT code (26 atoms): 57 s on one H200.", "PBE0 single points without and with spin–orbit coupling, in the DFT code (5 atoms): 21 s on 4 vCPUs (AMD EPYC).", "CCSD(T) in a triple-zeta basis, and MP2 in a quadruple-zeta one, in the DFT code (5 atoms): 115 s on 8 vCPUs (AMD EPYC).", "CCSD(T) in a triple-zeta basis, and MP2 in a quadruple-zeta one, in the DFT code, in which at least one calculation stopped for want of memory (21 atoms): 104 s on 16 vCPUs (AMD EPYC).", "CCSD(T) in a triple-zeta basis, and MP2 in a quadruple-zeta one, in the DFT code (21 atoms): 586 s on 32 vCPUs (AMD EPYC).", "PBE0-D3(BJ) single points of the two unrelaxed fragments, in the DFT code (5 atoms): 16 s on 8 vCPUs (Intel Xeon)."]}